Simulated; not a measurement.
{"title": "The resistivity that dilute Zr adds to CoSi2", "method": "Plane-wave PAW DFT in our DFT code, at 570 eV with a Fermi–Dirac smearing of 0.1 eV. In a small cell of 81 sites, r²SCAN relaxed each defect from one or more shaken starts with no symmetry, and the lowest end was searched for lower electronic and magnetic states in each functional but LAK, which is run without spin, and only where r²SCAN finds no moment. A moment that gains under 0.01 eV is dropped. That form, and up to two within 0.2 eV of it, were then relaxed with their symmetry held in a large cell of 192 sites at the crystal's own lattice, which chose between them. The resistivity is that of a lone defect in the infinite metal, to all orders in the large cell's self-consistent potential (on 4×4×4 k-points), and is averaged over its equivalent sites and orientations. One at.% is one defect for each 100 of the crystal's atoms. At the Co site, a separate search in that small cell began with the guest in holes beside the empty site, or in the place of an unlike neighbour that had moved onto it. A few of its lowest new ends were further starts, and were ranked in the large cell too. One is taken if it's lower by about 0.02 eV or more. At the Co site, a lower form of another sort, with the guest well off that site or a host atom off its own, is given separately, as a pair. Its gain is from the final runs, while the energies of the next lowest ends are the relaxations', so the two can differ. PBEsol, RPBE and LAK take the same structure, scaled to their own volume of the crystal. It's the cold, dilute limit, with no phonons, clusters or Kondo effect, and with no spin–orbit coupling unless that is named.", "our tests": "In our r²SCAN tests on about ten symmetric defects in six good metals, a denser mesh or a smearing of 0.04 eV changed the resistivity by at most 2%, and a cell of half the size by at most 4% (or 5% for one very weak scatterer). On 28 impurities' places, about twice as many fresh starts of the same kinds found nothing lower by more than about 0.01 eV, but other kinds of start often did. The functionals' spread is no bound on the error. Every guest between the sites also had a separate search, which began with it in a host atom's place. That found a lower form for about one in twelve, all in compounds, and their records give that form or tell of it. About half of all the guests between the sites also had a wider search in VASP, which led to a form lower than ours for about 4% of them, so some of the rest probably have one too. Where H, B, C, N, O, F, P, S, Cl or Ar stands for a host atom, it was also searched from farther off that site. That found a lower form or pair at about one site in five, as their records say. Other guests had that search only in a few roomy hosts. About 600 of the searched sites also had a wider search in VASP, which led to a still lower form or pair at about 4% of them, so some of the rest probably have one too.", "lab check": "This method passed its lab check on elemental metals. The main method differed from the measured residual resistivities of 67 solutes and vacancies, in 12 elemental metals, by 30% on average, where our limit for passing is 35%. The 6 vacancies were off by a factor of 1.6 on average (5 too high), and the 12 solutes in cobalt by a factor of 1.6 on average (11 too low). The worst was a magnetic solute, too low by a factor of 4.9 in r²SCAN, but within a quarter in three other functionals. The main method differed from 6 less certain values, among them Ru's only two, by a factor of 2.3 on average. We found no measurement for Rh, Ir or a compound.", "host": {"formula": "CoSi2", "structure": "fluorite", "space group": "Fm-3m (225)", "a, b and c in r²SCAN, Å": [5.316, 5.316, 5.316]}, "defects": [{"defect": "Zr between the sites", "the added resistivity in the dilute limit, in µΩ·cm per at.%, as a mean over directions": {"r²SCAN": 6.62, "PBEsol": 6.87, "RPBE": 6.59, "LAK": 6.32}, "the methods' range, as % of their mean": 8, "that resistivity from the small cell, in r²SCAN": {"relaxed": 6.37}, "the relaxed defect, in r²SCAN": {"nearest atoms' distances from it, Å (and those of their sites in the perfect crystal)": ["8 Si at 2.54 (2.30)", "6 Co at 2.64 (2.66)"], "largest move of a host atom, Å": 0.24, "swelling of the crystal at a fixed number of sites, Å³, from the stress": 22.8, "Bader charge, e": 1.33, "host atoms' median Bader charges, e": {"Co": -1.17, "Si": 0.58}}, "search": {"starts": 1}}, {"defect": "Zr off the middle of the Co site", "the added resistivity in the dilute limit, in µΩ·cm per at.%, as a mean over directions": {"r²SCAN": 21.1, "PBEsol": 20.4, "RPBE": 20.5, "LAK": 21.5}, "the methods' range, as % of their mean": 5, "that resistivity from the small cell, in r²SCAN": {"relaxed": 25.5, "with the host's atoms left on their sites": 26.3}, "the relaxed defect, in r²SCAN": {"nearest atoms' distances from it, Å (and those of their sites in the perfect crystal)": ["4 Si at 2.47 (1.91)", "4 Si at 2.88 (2.99)", "4 Co at 3.09 (3.14)"], "largest move of a host atom, Å": 0.56, "distance from the site's middle, Å": 0.99, "swelling of the crystal at a fixed number of sites, Å³, from the stress": 17.2, "Bader charge, e": 1.2, "host atoms' median Bader charges, e": {"Co": -1.17, "Si": 0.58}}, "search": {"starts": 1}, "doubts": ["Some of these results are doubtful; see the notes after them."], "notes_on_the_results": {"doubts": ["The small cell's value is 21% higher, so the large one's may not have converged.", "In r²SCAN it's only metastable, since the same atoms are 0.31 eV lower as a pair: Zr on one of Si's sites, near Si on the Co site."]}}, {"defect": "Zr on the Si site", "the added resistivity in the dilute limit, in µΩ·cm per at.%, as a mean over directions": {"r²SCAN": 15.5, "PBEsol": 15.5, "RPBE": 14.7, "LAK": 15.1}, "the methods' range, as % of their mean": 5, "that resistivity from the small cell, in r²SCAN": {"relaxed": 15.5, "with the host's atoms left on their sites": 13.2}, "the relaxed defect, in r²SCAN": {"nearest atoms' distances from it, Å (and those of their sites in the perfect crystal)": ["4 Co at 2.41 (2.30)", "6 Si at 2.75 (2.66)"], "largest move of a host atom, Å": 0.11, "swelling of the crystal at a fixed number of sites, Å³, from the stress": 13.0, "Bader charge, e": 1.52, "host atoms' median Bader charges, e": {"Co": -1.16, "Si": 0.58}}, "search": {"starts": 1}}], "lower pairs": [{"defect": "Zr on one of Si's sites, near Si on the Co site", "the added resistivity in the dilute limit, in µΩ·cm per at.%, as a mean over directions": {"r²SCAN": 18.7, "PBEsol": 18.9, "RPBE": 18.5, "LAK": 18.3}, "the methods' range, as % of their mean": 3, "its energy less that of Zr off the middle of the Co site, which has the same atoms, eV": {"r²SCAN": -0.31, "PBEsol": -0.27, "RPBE": -0.35}, "that resistivity from the small cell, in r²SCAN": {"relaxed": 18.6}, "the relaxed defect, in r²SCAN": {"nearest atoms' distances from it, Å (and those of their sites in the perfect crystal)": ["3 Co at 2.39 (2.27)", "1 Si at 2.52 (0.09)", "3 Si at 2.72 (2.61)", "3 Si at 2.83 (2.71)"], "largest move of a host atom, Å": 2.43, "distance from the site's middle, Å": 2.39, "its distance from the nearest site, which is Si's, Å": 0.09, "host atoms that moved over 1 Å": ["Si by 2.43 Å, to 0.13 Å from the nearest site, which is Co's"], "swelling of the crystal at a fixed number of sites, Å³, from the stress": 20.7, "Bader charge, e": 1.49, "host atoms' median Bader charges, e": {"Co": -1.18, "Si": 0.58}}, "search": {"starts": 2, "of which ended in this form": 1, "next lowest ends, in r²SCAN": [{"eV higher, in the large cell": 0.29, "nearest atoms": {"Si": 8, "Co": 4}, "shortest distance, Å": 2.47}]}, "doubts": ["Some of these results are doubtful; see the notes after them."], "notes_on_the_results": {"doubts": ["In r²SCAN the pair is hardly bound, if at all, as its energy is +0.08 eV against two separate defects, Zr on the Si site and Si on the Co site."]}}], "where it sits": {"about": "Each place's energy over the lowest one's, in eV, with any host atom that it replaces returned to the crystal. Vibrations are left out, and this doesn't say how much dissolves. Those of the lower pairs that have a displaced host atom are left out of all this, and can be the lowest near a bound. The energies depend on the host's chemical potentials, and are given at the two outer bounds, where one of its own point defects costs nothing. A compound that forms a second phase first can stop an eV or more short of either. A functional is left out if those defects lack it, or if in it they would form by themselves. A place that is lowest at both bounds is lowest at any composition, and otherwise these don't settle it.", "at the bound that is rich in Co": {"between the sites": {"r²SCAN": 0.21, "PBEsol": 0.12, "RPBE": 0.23}, "off the middle of the Co site": {"r²SCAN": 1.79, "PBEsol": 1.63, "RPBE": 1.78}, "on the Si site": {"r²SCAN": 0.0, "PBEsol": 0.0, "RPBE": 0.0}}, "at the bound that is rich in Si": {"between the sites": {"r²SCAN": 0.0, "PBEsol": 0.0, "RPBE": 0.0}, "off the middle of the Co site": {"r²SCAN": 0.65, "PBEsol": 0.65, "RPBE": 0.64}, "on the Si site": {"r²SCAN": 0.26, "PBEsol": 0.31, "RPBE": 0.22}}, "halfway between those": {"between the sites": {"r²SCAN": 0.0, "PBEsol": 0.0, "RPBE": 0.0}, "off the middle of the Co site": {"r²SCAN": 1.12, "PBEsol": 1.08, "RPBE": 1.1}, "on the Si site": {"r²SCAN": 0.03, "PBEsol": 0.1, "RPBE": 0.0}}}, "series": ["The resistivity of Zr between the sites in conductors for wiring", "The resistivity of foreign atoms between the sites of CoSi2", "The resistivity of Zr in place of an atom in conductors for wiring", "The resistivity of foreign atoms on the Co site of CoSi2", "The resistivity of foreign atoms on the Si site of CoSi2", "The resistivity of Zr paired with a vacancy or a displaced atom in conductors for wiring"], "structures, in r²SCAN": {"crystal": {"primitive vectors, Å": [[0.0, 2.658, 2.658], [2.658, 0.0, 2.658], [2.658, 2.658, 0.0]], "atoms, Å": ["Co 0 0 0", "Si 1.329 1.329 1.329", "Si 3.987 3.987 3.987"], "supercell, in primitive vectors": [[4, 0, 0], [0, 4, 0], [0, 0, 4]]}, "Zr between the sites": {"place in the crystal, Å": [2.658, 2.658, 2.658], "nearest atoms, from there": ["Zr 0 0 0", "Si -1.469 -1.469 -1.469", "Si 1.469 1.469 1.469", "Si 1.469 1.469 -1.469", "Si -1.469 -1.469 1.469", "Si 1.469 -1.469 1.469", "Si -1.469 1.469 -1.469", "Si -1.469 1.469 1.469", "Si 1.469 -1.469 -1.469", "Co 0 0 -2.645", "Co 0 -2.645 0", "Co 2.645 0 0", "Co -2.645 0 0", "Co 0 2.645 0", "Co 0 0 2.645"]}, "Zr off the middle of the Co site": {"place in the crystal, Å": [0.0, 0.0, 0.0], "nearest atoms, from there": ["Zr 0 0.994 0", "Si -1.335 -1.187 1.335", "Si 1.335 -1.187 -1.335", "Si 1.335 -1.187 1.335", "Si -1.335 -1.187 -1.335", "Si 1.712 1.482 1.712", "Si -1.712 1.482 -1.712", "Si -1.712 1.482 1.712", "Si 1.712 1.482 -1.712", "Co -2.628 -2.563 0", "Co 0 -2.563 2.628", "Co 0 -2.563 -2.628", "Co 2.628 -2.563 0", "Co 2.647 2.582 0", "Co 0 2.582 -2.647", "Co 0 2.582 2.647", "Co -2.647 2.582 0", "Co 2.785 -0.029 2.785", "Co -2.785 -0.029 -2.785", "Co -2.785 -0.029 2.785", "Co 2.785 -0.029 -2.785", "Si 1.323 -3.929 -1.323", "Si -1.323 -3.929 1.323", "Si -1.323 -3.929 -1.323", "Si 1.323 -3.929 1.323"]}, "Zr on the Si site": {"place in the crystal, Å": [1.329, 1.329, 1.329], "nearest atoms, from there": ["Zr 0 0 0", "Co -1.394 -1.394 -1.394", "Co 1.394 1.394 -1.394", "Co 1.394 -1.394 1.394", "Co -1.394 1.394 1.394", "Si 0 0 2.753", "Si 0 2.753 0", "Si -2.753 0 0", "Si 2.753 0 0", "Si 0 -2.753 0", "Si 0 0 -2.753", "Si 2.669 2.669 0.011", "Si -2.669 -2.669 0.011", "Si 2.669 0.011 2.669", "Si -0.011 -2.669 2.669", "Si -2.669 0.011 -2.669", "Si -0.011 2.669 -2.669", "Si 0.011 2.669 2.669", "Si -2.669 -0.011 2.669", "Si -2.669 2.669 -0.011", "Si 0.011 -2.669 -2.669", "Si 2.669 -0.011 -2.669", "Si 2.669 -2.669 -0.011"]}, "Zr on one of Si's sites, near Si on the Co site": {"place of the site that lost its atom, Å": [0.0, 0.0, 0.0], "nearest atoms, from there": ["Si -0.075 -0.075 -0.075", "Zr 1.382 1.382 1.382", "Si -1.446 1.413 1.413", "Si 1.413 -1.446 1.413", "Si 1.413 1.413 -1.446", "Si -1.445 -1.445 -1.445", "Si -1.459 -1.459 1.437", "Si -1.459 1.437 -1.459", "Si 1.437 -1.459 -1.459", "Co -0.01 -2.665 2.659", "Co -0.01 2.659 -2.665", "Co -2.665 -0.01 2.659", "Co -2.665 2.659 -0.01", "Co 2.659 -0.01 -2.665", "Co 2.659 -2.665 -0.01", "Co -2.671 -2.671 -0.011", "Co -2.671 -0.011 -2.671", "Co -0.011 -2.671 -2.671", "Co 2.729 2.729 -0.056", "Co 2.729 -0.056 2.729", "Co -0.056 2.729 2.729", "Si -4.018 1.326 1.326", "Si 1.326 -4.018 1.326", "Si 1.326 1.326 -4.018", "Si 1.323 1.323 4.106", "Si 1.323 4.106 1.323", "Si 4.106 1.323 1.323"]}}, "run_times": ["r²SCAN relaxation of the perfect crystal in our DFT code (3 atoms): 4 s on 8 vCPUs (AMD EPYC).", "r²SCAN relaxations from several starts, without symmetry, in our DFT code, 4 runs (81 to 82 atoms): 332 to 900 s each on 16 vCPUs (AMD EPYC, Intel Xeon 6975P-C, Intel Xeon Platinum 8488C).", "r²SCAN search for lower electronic states in our DFT code, 4 runs (81 to 82 atoms): 239 to 671 s each on 16 vCPUs (AMD EPYC, AMD EPYC 9755, AMD EPYC 9R45, Intel Xeon).", "PBEsol stresses of the perfect crystal, for its volume, in our DFT code (3 atoms): 7 s on 8 vCPUs (AMD EPYC).", "PBEsol search for lower electronic states in our DFT code, 4 runs (81 to 82 atoms): 121 to 374 s each on 16 vCPUs (AMD EPYC, AMD EPYC 9755, AMD EPYC 9R45, Intel Xeon).", "RPBE stresses of the perfect crystal, for its volume, in our DFT code (3 atoms): 8 s on 8 vCPUs (AMD EPYC).", "RPBE search for lower electronic states in our DFT code, 4 runs (81 to 82 atoms): 125 to 484 s each on 16 vCPUs (AMD EPYC, AMD EPYC 9755).", "r²SCAN relaxation in our DFT code, 4 runs (192 to 193 atoms): 130 to 733 s each on 16 vCPUs (AMD EPYC, Intel Xeon, Intel Xeon 6975P-C, Intel Xeon Platinum 8375C).", "r²SCAN residual resistivity in our DFT code, 10 runs (81 to 193 atoms): 65 to 656 s each on 16 vCPUs (AMD EPYC, AMD EPYC 9755, AMD EPYC 9R45, Intel Xeon, Intel Xeon 6975P-C).", "PBEsol residual resistivity in our DFT code, 4 runs (192 to 193 atoms): 287 to 630 s each on 16 vCPUs (AMD EPYC, Intel Xeon, Intel Xeon 6975P-C, Intel Xeon Platinum 8259CL).", "RPBE residual resistivity in our DFT code, 4 runs (192 to 193 atoms): 148 to 695 s each on 16 vCPUs (AMD EPYC, AMD EPYC 9755, AMD EPYC 9R45, Intel Xeon).", "LAK stresses of the perfect crystal, for its volume, in our DFT code (3 atoms): 12 s on 8 vCPUs (AMD EPYC).", "LAK residual resistivity in our DFT code, 4 runs (192 to 193 atoms): 229 to 650 s each on 16 vCPUs (AMD EPYC, AMD EPYC 9755, AMD EPYC 9R45, Intel Xeon).", "r²SCAN single point on the perfect supercell in our DFT code, 2 runs (81 to 192 atoms): 10 to 18 s each on 16 vCPUs (AMD EPYC).", "PBEsol single point on the perfect supercell in our DFT code (192 atoms): 19 s on 16 vCPUs (AMD EPYC).", "RPBE single point on the perfect supercell in our DFT code (192 atoms): 17 s on 16 vCPUs (AMD EPYC).", "r²SCAN stresses of the perfect crystal, for its volume, in our DFT code (3 atoms): 13 s on 8 vCPUs (AMD EPYC)."]}